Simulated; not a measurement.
{"formula": "Cu2GaAlS4", "space_group": "I-4", "property": "phonon spectrum", "method": {"name": "harmonic phonons by finite displacements in r²SCAN", "program": "The DFT code for the forces and phonopy 4.13 for the interpolation, with our own scripts for the force constants and sums", "known_error": "In our tests of r²SCAN on insulators without moments, the highest optical frequency at Γ, without any longitudinal shift, was typically 1.3% from the measured one (91 crystals) and the entropy at 298 K 1.2% (62), with nine in ten within about 6 and 4%, but one soft polar mode was 30% too low."}, "notes": ["The force constants are from frozen waves at 4 distinct wavevectors, on a superlattice that is at least 10 Å across.", "The LO–TO splitting is from Born charges and ε∞ found by perturbation theory with r²SCAN.", "The optical frequencies at Γ are without the shift of the longitudinal modes.", "The sums over the modes are given whether or not the crystal survives to each temperature, and leave out anharmonicity and thermal expansion.", "An instability between the calculated wavevectors could be missed, as could a weak one to a uniform strain.", "The Debye temperature is that of a Debye spectrum with the same mean frequency, and can lie far from the usual one, which rests on the sound waves.", "The dispersion's lines are in the reciprocal axes of the conventional cell, and run from Γ up to the wave that doubles the primitive cell. A point with * is interpolated, which is least sure for the lowest branches, and can make a real mode imaginary. At ζ = 0 the longitudinal modes have their shift for that direction.", "Wavevectors q are in the reciprocal axes of the conventional cell.", "The remaining notes are on the crystal's structure and ground state.", "r²SCAN puts Cu's and Ag's filled d levels too high, so such a compound's gap is typically 0.6 to 1.1 eV too narrow, and can close."], "values": {"has_imaginary_modes": false, "highest_frequency_cm-1": 469, "optical_frequencies_at_gamma_cm-1": [83, 83, 102, 113, 131, 131, 190, 190, 227, 269, 269, 271, 295, 314, 342, 342, 359, 361, 433, 433, 437], "highest_longitudinal_frequency_at_gamma_cm-1": 469, "frequencies_at_zone_boundary_cm-1": {"q = (1/2, 1/2, 0)": [68, 70, 78, 78, 79, 91, 116, 122, 155, 182, 204, 213, 260, 266, 278, 283, 325, 340, 343, 363, 370, 436, 443, 445], "q = (0, 0, 1)": [73, 73, 84, 84, 91, 97, 114, 114, 148, 197, 197, 199, 264, 264, 276, 278, 337, 340, 345, 345, 380, 439, 439, 464], "q = (1/2, 0, 1/2)": [73, 76, 84, 92, 96, 108, 122, 126, 144, 192, 203, 212, 258, 272, 281, 282, 309, 333, 347, 363, 371, 428, 447, 456]}, "dispersion_cm-1": {"(ζ, 0, 0)": {"ζ = 0": [0, 0, 0, 83, 83, 102, 113, 131, 131, 190, 192, 227, 269, 271, 274, 295, 314, 342, 356, 359, 361, 433, 437, 460], "ζ = 1/4*": [49, 53, 77, 85, 87, 102, 112, 130, 130, 191, 195, 223, 262, 272, 279, 291, 311, 338, 351, 360, 368, 431, 441, 459], "ζ = 1/2*": [73, 80, 81, 87, 103, 109, 114, 128, 142, 191, 202, 216, 256, 274, 280, 282, 309, 332, 348, 364, 371, 429, 447, 455], "ζ = 3/4*": [73, 80, 82, 90, 95, 101, 112, 122, 151, 192, 201, 208, 258, 269, 278, 281, 321, 335, 345, 357, 375, 437, 446, 455], "ζ = 1": [73, 73, 84, 84, 91, 97, 114, 114, 148, 197, 197, 199, 264, 264, 276, 278, 337, 340, 345, 345, 380, 439, 439, 464]}, "(ζ, ζ, 0)": {"ζ = 0": [0, 0, 0, 83, 83, 102, 113, 131, 131, 190, 192, 227, 269, 271, 274, 295, 314, 342, 356, 359, 361, 433, 437, 460], "ζ = 1/8*": [31, 39, 61, 83, 86, 102, 112, 128, 132, 191, 193, 224, 264, 271, 278, 293, 313, 340, 353, 359, 367, 434, 435, 460], "ζ = 1/4*": [55, 69, 78, 85, 100, 105, 110, 122, 136, 190, 196, 219, 259, 271, 279, 287, 314, 336, 355, 357, 369, 433, 438, 457], "ζ = 3/8*": [69, 73, 77, 80, 89, 98, 114, 123, 148, 185, 201, 215, 258, 269, 278, 284, 320, 336, 351, 361, 369, 435, 441, 450], "ζ = 1/2": [68, 70, 78, 78, 79, 91, 116, 122, 155, 182, 204, 213, 260, 266, 278, 283, 325, 340, 343, 363, 370, 436, 443, 445]}, "(0, 0, ζ)": {"ζ = 0": [0, 0, 0, 83, 83, 102, 114, 131, 131, 190, 190, 231, 269, 269, 281, 295, 314, 342, 342, 361, 367, 433, 433, 469], "ζ = 1/4*": [25, 25, 44, 83, 83, 102, 114, 129, 129, 191, 191, 228, 269, 269, 279, 294, 317, 343, 343, 355, 372, 434, 434, 468], "ζ = 1/2*": [48, 48, 79, 83, 83, 99, 117, 124, 124, 194, 194, 219, 267, 267, 275, 290, 324, 344, 344, 349, 377, 436, 436, 466], "ζ = 3/4*": [66, 66, 83, 83, 90, 98, 117, 117, 135, 196, 196, 207, 265, 265, 274, 284, 331, 344, 344, 344, 379, 438, 438, 464], "ζ = 1": [73, 73, 84, 84, 91, 97, 114, 114, 148, 197, 197, 199, 264, 264, 276, 278, 337, 340, 345, 345, 380, 439, 439, 464]}}, "density_of_states": {"bin_width_cm-1": 25, "percent_of_modes": [0, 1, 6, 15, 11, 4, 1, 6, 7, 0, 8, 8, 4, 7, 9, 0, 0, 9, 4]}, "mean_frequency_cm-1": 235, "mean_frequency_by_element_cm-1": {"Cu": 116, "Ga": 181, "Al": 327, "S": 284}, "debye_temperature_of_the_mean_frequency_K": 450, "widest_gap_cm-1": 48, "branch_groups": [{"branches": 9, "range_cm-1": [0, 157], "kinetic_energy_percent": {"Cu": 55, "Ga": 21, "S": 19}}, {"branches": 3, "range_cm-1": [182, 231], "kinetic_energy_percent": {"S": 44, "Al": 25, "Cu": 19, "Ga": 12}}, {"branches": 4, "range_cm-1": [255, 295], "kinetic_energy_percent": {"S": 86, "Cu": 11}}, {"branches": 5, "range_cm-1": [308, 380], "kinetic_energy_percent": {"S": 85, "Ga": 14}}, {"branches": 3, "range_cm-1": [428, 469], "kinetic_energy_percent": {"Al": 56, "S": 43}}], "zero_point_energy_meV_per_atom": 43.7, "vibrational_free_energy_meV_per_atom": {"50 K": 43, "100 K": 40, "200 K": 25, "298 K": 1, "600 K": -114, "1000 K": -325}, "vibrational_entropy_J_per_K_mol_atoms": {"50 K": 2.8, "100 K": 8.7, "200 K": 19.6, "298 K": 27.9, "600 K": 44.1, "1000 K": 56.6}, "isochoric_heat_capacity_J_per_K_mol_atoms": {"50 K": 5.6, "100 K": 12.0, "200 K": 19.2, "298 K": 22.0, "600 K": 24.1, "1000 K": 24.6}, "isochoric_specific_heat_at_298_K_J_per_g_K": 0.499, "mean_on_site_force_constant_N_per_m": {"Cu": 64, "Ga": 179, "Al": 201, "S": 172}, "rms_displacement_along_one_axis_at_298_K_Å": {"Cu": 0.118, "Ga": 0.089, "Al": 0.088, "S": 0.087}, "rms_displacement_along_one_axis_at_0_K_Å": {"Cu": 0.052, "Ga": 0.043, "Al": 0.051, "S": 0.049}, "rms_displacement_by_axis_at_298_K_Å": {"Cu": {"c": 0.118, "perpendicular to c": 0.118}, "Ga": {"c": 0.088, "perpendicular to c": 0.09}, "Al": {"c": 0.086, "perpendicular to c": 0.089}, "S": {"c": 0.088, "perpendicular to c": 0.087}}}, "structure": {"cell": {"a": 5.308, "c": 10.49}, "sites": [["Cu", "2a", 0, 0, 0], ["Cu", "2c", 0, 0.5, 0.25], ["Ga", "2b", 0, 0, 0.5], ["Al", "2d", 0, 0.5, 0.75], ["S", "8g", 0.2466, 0.2521, 0.626]], "relaxed_in": "r²SCAN", "starting_structure": "a calculated one from the Materials Project"}, "ground_state": {"method": "r²SCAN", "program": "dft", "energy_above_hull_meV_per_atom": 1, "magnetic_order": "none"}, "notes_on_the_results": {"notes": ["The zone's boundary is listed only where a wave doubles the cell. The softest mode there has 73% of its kinetic energy on Cu and 20% on S. Cu moves furthest."]}, "run_times": {"this_property": ["r²SCAN single point, 15 runs (8 atoms, 6×6×6 k-mesh): 18 to 29 s each on 4 vCPUs (AMD EPYC), summing to 6.3 min.", "r²SCAN single point, 44 runs (16 atoms, 108 k-points): 9 to 21 s each on 16 vCPUs, summing to 9.3 min.", "r²SCAN DFPT permittivity and Born charges with their ground state (8 atoms, 5×5×5 k-mesh, further k-points of its own for the field's response): 34 s on 4 vCPUs (AMD EPYC 9R45).", "phonopy, phonon spectrum and thermal properties from given force constants (8 atoms): 2 s on 4 vCPUs (AMD EPYC).", "phonopy, phonon density of states from given force constants (8 atoms): 2 s on 4 vCPUs (AMD EPYC).", "phonopy, phonon dispersion from given force constants (8 atoms): 1 s on 4 vCPUs (AMD EPYC).", "Together these used 3.0 vCPU-hours."]}}